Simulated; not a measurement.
{"formula": "EuSn2P2", "space_group": "R-3m", "property": "orbital make-up of the electronic states", "method": {"name": "r²SCAN+rVV10, with Löwdin's projections of the states", "program": "our DFT code", "known_error": "In our tests on 61 crystals, our DFT code and VASP agreed within 0.05 eV on a centre and 1 point on a share nine times in ten, but another choice of orbitals often changes a share by 10 to 60% of itself, and typically moves a centre by 0.1 eV, or by 0.3 for an early metal's d and 0.7 for a metal's p."}, "notes": ["Our DFT code projects the states on free atoms' orbitals, made orthogonal by Löwdin's method, and our own script averages over energy, so counts and shares are approximate.", "A shell's centre is the mean energy of the middle 80% of its filled states, over all its element's atoms, and its marks are the means around their 10% and 90% points. Its count includes its share of the bonds, so a formally empty shell has one too.", "Energies are from the Fermi level, and states are counted down to −12 eV, or −17 for Eu 5d, Sn 5s, Sn 5p and P 3p. A shell may have gaps between its marks, so its centre is a mean and needn't be a level. Weight in a distant band can pull a mark far out, and the centre too.", "Densities of states are of both spins, and are converged to about 5%, except beside narrow peaks and in dips. Those at the Fermi level are averaged over about 0.1 eV, so beside a steep edge they take in its tail.", "The rest of the states lies in shells that aren't named, such as most elements' outer s, or in no orbital, as between the atoms. Most metals' empty p shells aren't projected on, so their neighbours' counts and shares take in part of that weight.", "The d shell of Eu is wide enough to take in part of the neighbours' states, so its weight in the filled states and at the Fermi level can be too high.", "These states are calculated without spin–orbit coupling, which would split Eu 4f and Sn 5p.", "The remaining notes are on the crystal's structure and ground state.", "r²SCAN can make the volume of a compound of divalent Eu 5% too small."], "caution": "The crystal's structure or ground state is in some doubt; see the notes after the results.", "structure": {"cell": {"a": 4.088, "c": 25.778}, "sites": [["Eu", "3a", 0, 0, 0], ["Sn", "6c", 0, 0, 0.212], ["P", "6c", 0, 0, 0.4037]], "relaxed_in": "r²SCAN+rVV10", "starting_structure": "a calculated one from the Alexandria database"}, "values": {"filled_shells": {"Eu 5d": {"electrons_per_atom": 1.6, "centre_eV": null, "lower_mark_eV": null, "upper_mark_eV": -1.2}, "Eu 4f": {"electrons_per_atom": 6.9, "centre_eV": -0.47, "lower_mark_eV": -0.6, "upper_mark_eV": -0.4}, "Sn 5s": {"electrons_per_atom": 1.6, "centre_eV": -7.17, "lower_mark_eV": -11.5, "upper_mark_eV": -1.8}, "Sn 5p": {"electrons_per_atom": 2.1, "centre_eV": null, "lower_mark_eV": null, "upper_mark_eV": -2.1}, "P 3p": {"electrons_per_atom": 3.7, "centre_eV": -3.72, "lower_mark_eV": -6.9, "upper_mark_eV": -1.9}}, "states_at_the_fermi_level_per_eV_per_atom": 0.11, "mean_states_per_eV_per_atom_in_ranges_from_the_fermi_level": {"−1.5 to 0 eV": 1.05, "−0.3 to 0 eV": 0.21, "0 to 0.3 eV": 0.11, "0 to 1.5 eV": 0.65}, "shares_at_the_fermi_level_percent": {"Eu 5d": 26, "P 3p": 23, "Eu 4f": 20, "Sn 5p": 10, "Sn 5s": 9, "the rest": 12}, "states_at_the_fermi_level_per_eV_per_atom_of_its_element": {"Eu 5d": 0.14, "Eu 4f": 0.11, "Sn 5s": 0.024, "Sn 5p": 0.028, "P 3p": 0.065}}, "ground_state": {"method": "r²SCAN+rVV10", "program": "our DFT code", "energy_above_hull_meV_per_atom": 0, "magnetic_order": "ferromagnetic", "kind_of_order_is_decided_in_this_method": false}, "notes_on_the_results": {"notes": ["Part of Eu 5d lies far down, among the s bands, which pull its lower mark down to −11.6 eV, and can pull its centre too, which comes out at −4.88 eV, so neither is given as a value.", "Part of Sn 5p lies far down, among the s bands, which pull its lower mark down to −10.6 eV, and can pull its centre too, which comes out at −4.62 eV, so neither is given as a value.", "Within 1.5 eV of the Fermi level the density of states, per eV and atom and averaged over about 0.1 eV, is highest (5.69) at −0.45 eV. It stays above half of that from −0.58 to −0.38 eV. Within 1.5 eV of the Fermi level it is lowest (0.098) at +0.05 eV.", "The remaining notes are on the crystal's structure and ground state.", "The magnetic order is undecided, since the lowest states are too close to rank with confidence.", "r²SCAN puts europium's filled 4f states too high, which often closes a gap, and then makes its magnetic order unreliable. In that functional the crystal's electrons nearly fill whole bands, so the real one may well be a semiconductor.", "Spin–orbit coupling takes the ground state's density of states at the Fermi level from 0.11 to 0.15 per eV per atom.", "r²SCAN+rVV10 can choose the wrong magnetic order in a metal."]}, "run_times": {"this_property": ["Our DFT code, r²SCAN+rVV10 single point with density of states (5 atoms, 10×10×10 k-mesh, 19×19×19 k-mesh for the density of states, spin-polarised): 58 s on 16 vCPUs (Intel Xeon)."]}}